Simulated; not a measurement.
{"formula": "Ga3AlN4", "space_group": "Cm", "property": "barrier to an ion's migration", "of": {"ion": "N", "charge": -3, "mechanism": "vacancy", "path": "the easiest"}, "method": {"name": "HSE06 in a supercell, on paths from nudged elastic bands in the learned potential PET-MAD", "program": "The DFT code, with UPET 0.3.1 and ASE 3.30 for the paths", "known_error": "In our tests on 21 barriers of charged defects in insulators, nearly all of them vacancies, HSE06 missed the measured one by 0.16 eV on average and was too low in 17, where r²SCAN missed by 0.13 eV; none of those had a charge of over 2, for which supercells err more; the highest of those barriers is about 2.7 eV."}, "notes": ["The barrier is the least energy, above the lowest form of one isolated vacancy, at which the hops that were found join into an endless path. The energy to make the vacancy, its binding to other defects, and zero-point motion are left out.", "The potential's own values come from structures that the learned potential PET-MAD relaxed and DFT didn't. The potential was trained on r²SCAN, and has no notion of charge.", "HSE06 samples the supercell's whole zone with one special k-point.", "The limiting hop is that of DFT's path, and needn't be the one that sets the potential's own barrier.", "An element's sites are numbered in the order in which the structure lists them.", "Fixed settings of the search for hops, unless a run says otherwise: BFGS relaxes the defect's forms to 0.015 eV/Å or for 150 steps, whichever comes first. A band starts with 5 to 9 images between its ends, and has springs of 1 eV/Å² and the improved tangent. FIRE moves it to 0.3 eV/Å or for 25 steps, and then, with its top image climbing and looser limits for the others, to 0.04 eV/Å or for 80 steps. A band that passes a resting place is split there. A top image that hasn't settled is then moved on its own, by BFGS. A hop is given up if its ends relax to other places, if over 0.12 eV/Å is left on its top image, or if an atom jumps over 2.2 Å between images. In a larger cell BFGS relaxes each form and saddle to 0.01 eV/Å or for 110 steps, with a saddle kept from moving along its band. Any band still running 120 minutes into the search is stopped, and so is any relaxation at 180 minutes.", "Fixed settings of DFT's correction of a hop: it takes up to 10 quasi-Newton steps, which start from the potential's force constants and move no atom over 0.2 Å. They end once the next is predicted to change the energy by under 0.02 eV, or 0.06 after the last that is allowed, and that change is added. A saddle whose first forces reach 0.15 eV/Å (rms) is also tested by a step off it, if any step is left. HSE06 takes its own such steps after the semilocal functional's, from that one's geometry and force constants wherever it has settled the cell.", "The remaining notes are on the crystal's structure and ground state.", "The gap in r²SCAN is typically 20 to 30% too narrow, by our tests."], "caution": "Some of these results are doubtful; see the notes after them.", "structure": {"cell": {"a": 11.647, "b": 3.164, "c": 5.477, "beta": 118.05}, "sites": [["Ga", "2a", 0, 0, 0], ["Ga", "2a", 0.2487, 0, 0.5817], ["Ga", "2a", 0.498, 0, 0.4964], ["Al", "2a", 0.7482, 0, 0.0808], ["N", "2a", 0.1908, 0, 0.1837], ["N", "2a", 0.4379, 0, 0.7712], ["N", "2a", 0.6879, 0, 0.6937], ["N", "2a", 0.9332, 0, 0.2651]], "relaxed_in": "r²SCAN", "starting_structure": "an ordered model of a disordered alloy, made by putting other elements into a structure from the Materials Project or the Crystallography Open Database and relaxing it with the learned potential PET-OMat"}, "values": {"barrier_eV": 2.72, "path_crosses_the_crystal": "along b", "hops_calculated_in_DFT": [{"between": "N2 and N4", "length_Å": 3.16, "direction": "along ⟨011⟩", "saddle_above_the_lowest_form_eV": 2.72}, {"between": "N2 and N4", "length_Å": 3.17, "direction": "along ⟨011⟩", "saddle_above_the_lowest_form_eV": 2.74}, {"between": "N2 and N2", "length_Å": 3.16, "direction": "along b", "saddle_above_the_lowest_form_eV": 2.79}, {"between": "N2 and N1", "length_Å": 3.17, "saddle_above_the_lowest_form_eV": 3.22}, {"between": "N3 and N1", "length_Å": 3.1, "direction": "along ⟨011⟩", "saddle_above_the_lowest_form_eV": 3.28}, {"between": "N3 and N3", "length_Å": 3.16, "direction": "along b", "saddle_above_the_lowest_form_eV": 3.29}, {"between": "N3 and N1", "length_Å": 3.22, "direction": "along ⟨011⟩", "saddle_above_the_lowest_form_eV": 3.34}, {"between": "N4 and N4", "length_Å": 3.16, "direction": "along b", "saddle_above_the_lowest_form_eV": 3.37}, {"between": "N2 and N3", "length_Å": 3.16, "saddle_above_the_lowest_form_eV": 3.41}, {"between": "N4 and N3", "length_Å": 3.2, "saddle_above_the_lowest_form_eV": 3.47}, {"between": "N4 and N1", "length_Å": 3.08, "saddle_above_the_lowest_form_eV": 3.68}, {"between": "N1 and N1", "length_Å": 3.16, "direction": "along b", "saddle_above_the_lowest_form_eV": 4.03}], "energy_above_the_lowest_form_eV": {"N2": 0.0, "N4": 0.29, "N3": 0.42, "N1": 0.85}, "neighbours_of_the_moving_ion": {"at_the_limiting_saddle": "1 Ga at 1.84 Å, 3 more Ga at 2.22 to 2.32 Å and 1 Al at 2.34 Å", "nearest_other_atom_there": "N at 2.61 Å", "nearest_Ga_there_had_they_not_moved": "1.59 Å", "nearest_Ga_when_it_is_on_its_lattice_site": "3 at 1.94 Å"}, "by_the_learned_potential_alone": {"barrier_without_size_correction_eV": 4.37, "energies_along_the_limiting_hop_without_size_correction_eV": [0.0, 1.18, 3.16, 4.67, 3.54, 1.8, 0.55], "limiting_hop_bows_by_Å": 0.4}}, "ground_state": {"method": "r²SCAN", "program": "dft", "energy_above_hull_meV_per_atom": 4, "magnetic_order": "none"}, "notes_on_the_results": {"notes": ["The supercell has 72 atoms and repeats every 9.5 Å, with the crystal's lattice held. The vacancy is made by removing N³⁻, against a uniform background charge, so no polaron goes with it. A real vacancy may take a lower charge than that. The lattice is r²SCAN's, and HSE06's own could give another barrier. The potential has no notion of charge, so its own energies may be those of another charge.", "As the potential relaxes it in this supercell, without DFT, the vacancy is lowest at N2. It is 0.55 eV higher at N4, 0.58 eV higher at N3 and 1.20 eV higher at N1.", "The barrier isn't corrected for the strain between the defect and its periodic copies, which is often worth 0.1 eV. The potential's correction, from a cell of 288 atoms (14.0 Å), wasn't applied, since the potential is too far from HSE06 here. By a sum over point charges, the charge's interaction with its copies makes the barrier too high by about 1.5 eV divided by the static permittivity, which wasn't calculated.", "For comparison, r²SCAN by the DFT code puts the limiting saddle 2.69 eV above the same form of the vacancy, in the same supercell, where HSE06 has 2.72.", "On the vacancy as r²SCAN had relaxed it, HSE06 found forces of 0.07 eV/Å (rms), so small that the gain from relaxing was only estimated. On the saddle as r²SCAN had relaxed it, HSE06 found forces of 0.08 eV/Å (rms), and took 1 step, which moved atoms by up to 0.06 Å.", "HSE06's barrier was sought only for the easiest path. In the semilocal functional, the easiest path takes 2.69 eV, and joining hops into one network in all three directions takes 3.41 eV, by a calculation that rests partly on structures which only the potential relaxed.", "The saddle that limits the potential's easiest path in the larger cell lies there at 4.04 eV, against 4.37 eV in the supercell, so the cell's size may matter more than usual. The potential's own barrier is rough, as any over 3 eV is, since a potential learns few cells that are so squeezed.", "In the supercell the potential has 4.37 eV for the saddle that limits its own easiest path, and on the same structures, with no atom moved, a second potential, PET-OMat, has 3.70 eV.", "The search follows a limited number of forms and hops, and can miss a lower path. Of 24 candidate hops, 17 were followed to a saddle."]}, "run_times": {"this_property": ["HSE06 single point, 19 runs: from 8 s (8 atoms, 72 k-points) to 36 s (71 atoms, 1 k-point, charged cell) on 16 vCPUs, summing to 8.5 min.", "r²SCAN single point, 128 runs: from 7 s (8 atoms, 72 k-points) to 27 s (71 atoms, 1 k-point, charged cell) on 4 vCPUs (AMD EPYC), summing to 34 min.", "The learned potential PET-MAD, relaxations and nudged elastic bands for a vacancy's hops (71 atoms, at least 17 paths, minima and saddles relaxed again with 287 atoms): 17 min on 16 vCPUs (AMD EPYC).", "The learned potential PET-MAD, finite-difference Hessian to precondition DFT's steps, 16 runs (71 atoms): 38 to 76 s each on 4 vCPUs, summing to 13 min.", "Together these used 10 vCPU-hours."]}}